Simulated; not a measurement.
{"formula": "CsMgMn2Cl8", "space_group": "P-3", "property": "band gap", "method": {"name": "HSE06, without phonons or spin–orbit coupling", "program": "dft", "known_error": "In our tests HSE06 and r²SCAN disagreed on which magnets are half-metals, as on Co₂MnSi and Co₂FeSi, and we have no test of one spin's gap against measurement."}, "notes": ["HSE06 exaggerates a metal's splitting of the spins, and can make a half-metal of one that really has no such gap, or no moments.", "The calculation keeps the crystal's symmetry, so it could miss a gap that needs orbitals or charges to order, or atoms to pair.", "The remaining notes are on the crystal's structure and ground state.", "r²SCAN+U+rVV10 can choose the wrong magnetic order, or give one to a crystal that really has none."], "caution": "The crystal's structure or ground state is in some doubt; see the notes after the results.", "structure": {"cell": {"a": 6.401, "c": 8.833}, "sites": [["Cs", "1a", 0, 0, 0], ["Mg", "1b", 0, 0, 0.5], ["Mn", "2d", "1/3", "2/3", 0.2786], ["Cl", "2d", "1/3", "2/3", 0.0224], ["Cl", "6g", -0.0204, 0.3078, 0.3366]], "relaxed_in": "r²SCAN+U+rVV10 (U = 1.7 eV on Mn)", "starting_structure": "a calculated one from the Alexandria database"}, "values": {"band_gap_eV": 0.0, "gap_of_one_spin_eV": 6.0, "sizes_of_the_largest_moments_within_atomic_spheres_μB": {"Mn": 4.07}}, "ground_state": {"method": "r²SCAN+U+rVV10", "program": "dft", "energy_above_hull_meV_per_atom": 110, "band_gap_eV": 0.0, "magnetic_order": "ferromagnetic"}, "notes_on_the_results": {"notes": ["It is a half-metal in HSE06: the minority spin has a gap of 6.00 eV, with the Fermi level about 1.3 eV above the gap's lower edge.", "In r²SCAN+U+rVV10 it is a half-metal too.", "The remaining notes are on the crystal's structure and ground state.", "The Mn ions lie on a symmetry axis and, by a rough count from the net moment, may have their d level partly filled. Uniform strains that split it led to no clearly lower state, but no run started from a Jahn–Teller distortion that alternates from ion to ion. So r²SCAN+U+rVV10 could have missed a gap that needs such a distortion, or an order of the orbitals or charges.", "The ground state's Fermi level lies less than 0.1 eV below a gap of about 4.2 eV, with 1 hole between them for every 12 atoms.", "The crystal comes out as a metal with its U, which suits insulators: a U favours moments, and an order of charges or orbitals that would open a gap can be missed."]}, "run_times": {"this_property": ["HSE06 single point with band energies (12 atoms, 48 k-points, bands at 7 k-points, spin-polarised): 87 s on 16 vCPUs (Intel Xeon).", "HSE06 single point with band energies (12 atoms, 48 k-points, bands at 7 k-points, spin-polarised): 56 s on 32 vCPUs (Intel Xeon).", "PBEsol+U single point, 2 runs (12 atoms, 9 k-points, spin-polarised): 11 s each on 4 vCPUs (Intel Xeon).", "PBEsol+U search for the lowest filling of the orbitals (12 atoms, 9 k-points, spin-polarised, light settings): 10 s on 4 vCPUs (Intel Xeon).", "Together these used 55 vCPU-minutes."]}}